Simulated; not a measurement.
{"formula": "InBO3", "space_group": "R-3c", "property": "point defect", "of": {"defect": "Be on B's site"}, "method": {"name": "HSE06 supercell at one k-point, with the atoms held where r²SCAN left them after a search in PBEsol, and corrected for its size", "program": "VASP 6.6.1, with our DFT code for the band gap and the permittivities, and pydefect 0.10.1 for the correction", "known_error": "Only two deep acceptors' levels were checked, which were 0.06 and 0.13 eV deeper than measured; it binds localised holes less deeply than our study in r²SCAN, by up to 2 eV in the widest gaps."}, "notes": ["Charges from +1 to −1 were calculated, in a supercell of 80 atoms whose images lie 9.7 Å apart. There, at one mean-value k-point, away from Γ, VASP relaxed seven defect structures with PBEsol, and then, with r²SCAN, the best at each charge that the defect held. A relaxation stops, often at its first step in the second functional, once it is predicted to gain under 4 meV more in the first or 8 meV in the second, and that gain is counted. One that runs out of steps may have up to 50 meV left. The size correction (after Kumagai and Oba) uses a static permittivity of 9.3 to 9.5 by axis.", "Only the nearest neighbours are listed, so longer bonds may be left out.", "The remaining notes are on the crystal's structure and ground state.", "The gap in r²SCAN is typically 20 to 30% too narrow, by our tests."], "caution": "Some of these results are doubtful; see the notes after them.", "structure": {"cell": {"a": 4.841, "c": 15.511}, "sites": [["In", "6b", 0, 0, 0], ["B", "6a", 0, 0, 0.25], ["O", "18e", 0.2844, 0, 0.25]], "relaxed_in": "r²SCAN", "starting_structure": "a measured one from the Crystallography Open Database"}, "values": {"host_band_gap_eV": 4.7, "stable_charges": [0, -1], "further_charges_may_be_stable": true, "transition_levels": [{"charges": "0/-1", "above_valence_band_eV": 1.04, "below_conduction_band_eV": 3.66}]}, "ground_state": {"method": "r²SCAN", "program": "our DFT code", "energy_above_hull_meV_per_atom": 0, "magnetic_order": "none"}, "notes_on_the_results": {"notes": ["VASP then ran HSE06 on three of the defect's structures and on the perfect cell, with the atoms held. Those are the states that were stable in r²SCAN or might become so, and the hybrid hasn't tested any other charge. The valence-band top is the perfect cell's highest level, moved by r²SCAN's step from its k-point to the true top, and the gap of 4.7 eV is HSE06's by our DFT code.", "As the Fermi level rises through the gap, the defect's charge goes from 0 to −1. (0/−1) lies 1.04 eV above the valence-band top and 3.66 eV below the conduction-band bottom. No positive state was found to be stable in the gap (but no starting structure put a second hole into the first one's distortion).", "Counting from the valence-band top, the study from r²SCAN's energies, in the same gap, has (0/−1) at 1.63 eV. That study's energy at a charge of 0 isn't plain r²SCAN's, whose self-interaction tends to spread a carrier. The trapped hole's energy is taken from its orbital, as calculated in the same structure without that carrier.", "At a charge of −1, it has 3 O at 1.52 Å, where B had 3 O at 1.38 Å. At a charge of 0, with one unpaired electron and 75% of the atoms' spin on one O, it has 3 O at 1.48 to 1.58 Å, where B had 3 O at 1.38 Å.", "With self-interaction taken out, the study in r²SCAN traps a hole 1.63 eV from the valence-band top, at a charge of 0. Methods can differ by half an eV or more on such a carrier, even on one structure.", "HSE06 often makes so wide a gap too narrow, by a few tenths of an eV or, in the widest, by over 2 eV, so levels may lie further from one edge or both than is given, and one just inside the true gap may be missed."]}, "run_times": {"this_property": ["Our DFT code, r²SCAN single point (10 atoms, 108 k-points): 4 s on 4 vCPUs (AMD EPYC 9R45).", "Our DFT code, HSE06 single point (10 atoms, 4×4×4 k-mesh): 5 s on 16 vCPUs (AMD EPYC).", "Our DFT code, r²SCAN single point with band energies (10 atoms, 196 k-points, bands at 4 k-points): 6 s on 4 vCPUs (Intel Xeon 6975P-C).", "Our DFT code, r²SCAN DFPT Γ-point phonons, permittivity and Born charges with their ground state (10 atoms, 108 k-points, further k-points of its own for the field's response): 21 s on 4 vCPUs (Intel Xeon 6975P-C).", "pydefect, finite-size charge corrections, 12 runs: 2 to 4 s each on 4 vCPUs, summing to 32 s.", "Its runs, timed or not, include those on the perfect crystal, and the semilocal search for the defect's structures."]}}